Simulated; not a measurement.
{"formula": "C26H31NO4", "space_group": "P1", "property": "band gap", "method": {"name": "HSE06, without phonons or spin–orbit coupling, but for the values that name the coupling", "program": "dft", "known_error": "In our tests on crystals of molecules or rare-gas atoms, HSE06's gap was 2 to 4.6 eV narrower than our G₀W₀'s and 3.8 narrower than one measured band gap, though 0.3 above one edge of absorption."}, "notes": ["Coordinates of k are in the reciprocal axes of the conventional cell."], "structure": {"cell": {"a": 7.494, "b": 8.34, "c": 9.855, "alpha": 80.06, "beta": 67.92, "gamma": 65.34}, "sites": [["C", "1a", 0, 0, 0], ["C", "1a", 0.0083, 0.1731, 0.1854], ["C", "1a", 0.0093, 0.0131, 0.8398], ["C", "1a", 0.1167, 0.7803, 0.5399], ["C", "1a", 0.1459, 0.6219, 0.6182], ["C", "1a", 0.1847, 0.8286, 0.0082], ["C", "1a", 0.2189, -0.0036, 0.7302], ["C", "1a", 0.2234, 0.9571, 0.3127], ["C", "1a", 0.2428, 0.7852, 0.3942], ["C", "1a", 0.3012, 0.4658, 0.5512], ["C", "1a", 0.3948, 0.9108, 0.7613], ["C", "1a", 0.395, 0.6278, 0.3271], ["C", "1a", 0.3985, 0.8262, 0.9076], ["C", "1a", 0.4248, 0.4683, 0.4053], ["C", "1a", 0.4577, 0.3243, 0.8877], ["C", "1a", 0.6108, 0.9451, 0.5206], ["C", "1a", 0.6085, 0.1487, 0.066], ["C", "1a", 0.7875, 0.9877, 0.0936], ["C", "1a", 0.836, 0.1806, 0.8152], ["C", "1a", 0.8803, 0.337, 0.8342], ["C", "1a", 0.8971, 0.4839, 0.026], ["C", "1a", 0.8921, 0.4941, 0.4457], ["C", "1a", 0.9211, 0.488, 0.158], ["C", "1a", 0.9277, 0.3278, 0.9717], ["C", "1a", 0.9697, 0.3335, 0.2411], ["C", "1a", 0.9929, 0.1676, 0.0487], ["H", "1a", 0.0487, 0.6197, 0.7317], ["H", "1a", 0.1609, 0.7231, 0.9735], ["H", "1a", 0.1873, 0.7951, 0.1193], ["H", "1a", 0.2134, 0.0541, 0.3799], ["H", "1a", 0.2233, 0.0496, 0.6209], ["H", "1a", 0.3246, 0.3425, 0.6133], ["H", "1a", 0.3563, 0.9369, 0.2115], ["H", "1a", 0.3169, 0.2955, 0.9355], ["H", "1a", 0.428, 0.4442, 0.9393], ["H", "1a", 0.4933, 0.6309, 0.2139], ["H", "1a", 0.4865, 0.3517, 0.7707], ["H", "1a", 0.4603, 0.1333, 0.1227], ["H", "1a", 0.5052, 0.687, 0.8869], ["H", "1a", 0.5338, 0.0889, 0.5162], ["H", "1a", 0.5489, 0.9768, 0.9123], ["H", "1a", 0.5467, 0.3474, 0.3524], ["H", "1a", 0.5414, 0.8868, 0.4729], ["H", "1a", 0.5944, 0.268, 0.1099], ["H", "1a", 0.7766, 0.9064, 0.4597], ["H", "1a", 0.7519, 0.4621, 0.8295], ["H", "1a", 0.7338, 0.5737, 0.4449], ["H", "1a", 0.7692, 0.9775, 0.2098], ["H", "1a", 0.7828, 0.869, 0.0646], ["H", "1a", 0.8392, 0.185, 0.7023], ["H", "1a", 0.8421, 0.6075, 0.9677], ["H", "1a", 0.8899, 0.4646, 0.5579], ["H", "1a", 0.8899, 0.6124, 0.1994], ["H", "1a", 0.9742, 0.9021, 0.8266], ["H", "1a", 1.0146, 0.3394, 0.7385], ["H", "1a", 0.9963, 0.9019, 0.5921], ["H", "1a", 0.9943, 0.5658, 0.3905], ["O", "1a", 0.0353, 0.0249, 0.2745], ["O", "1a", 0.4794, 0.9015, 0.9781], ["O", "1a", 0.5921, 0.8826, 0.6669], ["O", "1a", 0.9697, 0.3281, 0.3799], ["N", "1a", 0.634, 0.173, 0.9097]], "relaxed_in": "r²SCAN+rVV10", "starting_structure": "a measured one from the Crystallography Open Database"}, "values": {"band_gap_eV": 4.52, "gap_type": "indirect, but nearly direct", "valence_top_at": "zone-boundary point k = (0, 0.5, 0.5)", "conduction_bottom_at": "zone-boundary point k = (0, 0.5, 0)", "least_direct_gap_eV": 4.54, "least_direct_gap_at": "zone-boundary point k = (0, 0.5, 0)", "band_gap_with_spin_orbit_eV": 4.52}, "ground_state": {"method": "r²SCAN+rVV10", "program": "dft", "energy_above_hull_meV_per_atom": 189, "band_gap_eV": 3.62, "magnetic_order": "none"}, "notes_on_the_results": {"notes": ["Spin–orbit coupling doesn't change the gap in r²SCAN on this structure, and so is taken not to change HSE06's.", "The remaining notes are on the crystal's structure and ground state.", "Its volume ends 5% smaller than in the measured structure from which it began. The calculation leaves out thermal and zero-point expansion."]}, "run_times": {"this_property": ["HSE06 single point with band energies (62 atoms, 12 k-points, bands at 6 k-points): 38 s on 16 vCPUs (AMD EPYC).", "r²SCAN single point, 2 runs (62 atoms): 9 s (18 k-points) and 31 s (80 k-points) on 16 vCPUs (AMD EPYC).", "r²SCAN single point with band energies, 3 runs (62 atoms, 18 k-points): from 13 s (bands at 15 k-points) to 37 s (bands at 93 k-points) on 16 vCPUs (AMD EPYC), summing to 78 s.", "r²SCAN+SOC single point with band energies (62 atoms, 18 k-points, with a search for the band edges over many further k-points): 2.3 min on 16 vCPUs (AMD EPYC).", "Together these used 78 vCPU-minutes.", "Of these, the runs added for a study of the band edges with spin–orbit coupling (methods run: r²SCAN, r²SCAN+SOC) used 68 vCPU-minutes.", "A calculation may also rest on runs that weren't added for it."]}}